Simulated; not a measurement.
{"formula": "KCaPu2Br8", "space_group": "P2/m", "property": "Bader charges", "method": {"name": "r²SCAN+U (U = 1 eV on Pu), with Bader's analysis of the density", "program": "our DFT code", "known_error": "In our tests on over 100 crystals, our DFT code's and VASP's mean charges of an element differed by 0.01 e in the median, and by about 0.3 e at most, in perchlorates, where our DFT code's match a calculation with all the electrons."}, "notes": ["A Bader charge is not an oxidation state: in a salt it's usually smaller, and in an alloy it also counts how the atoms share the space.", "Our own script averages the atoms' charges, and gives any maximum of the density on a bond between two like atoms of a non-metal or metalloid to those atoms.", "Electrons between the atoms, as in an electride, count as an atom's unless the density has a maximum there.", "The values leave out spin–orbit coupling.", "The remaining notes are on the crystal's structure and ground state.", "In our tests, r²SCAN+U put plutonium's dihalides, Pu₂Cl₅ and Pu₂Br₅ 40 to 110 meV per atom below mixtures of the metal and the trihalide. That is doubtful, since a study of the phase diagram of Pu and PuCl₃ found no lower chloride (Los Alamos report LADC-5728).", "The ground state's moments on plutonium are the spins alone, without the orbital moments that spin–orbit coupling brings. The real moments on plutonium, and their order, may be quite different, and in many such metals they vanish.", "r²SCAN+U can choose the wrong magnetic order, or give one to a crystal that really has none."], "caution": "The crystal's structure or ground state is in some doubt; see the notes after the results.", "structure": {"cell": {"a": 6.798, "b": 9.12, "c": 7.095, "beta": 91.32}, "sites": [["K", "1a", 0, 0, 0], ["Ca", "1b", 0, 0.5, 0], ["Pu", "2l", 0.5, 0.2523, 0.5], ["Br", "2m", 0.2676, 0, 0.6345], ["Br", "2n", 0.2589, 0.5, 0.6606], ["Br", "4o", 0.2459, 0.2739, 0.1609]], "relaxed_in": "r²SCAN+U (U = 1 eV on Pu)", "starting_structure": "a calculated one from the Alexandria database"}, "values": {"mean_charges_e": {"K": 0.85, "Ca": 1.59, "Pu": 1.78, "Br": -0.75}, "mean_basin_volumes_Å3": {"K": 21.5, "Ca": 14.2, "Pu": 23.9, "Br": 43.2}}, "ground_state": {"method": "r²SCAN+U", "program": "our DFT code", "energy_above_hull_meV_per_atom": 26, "magnetic_order": "ferromagnetic", "kind_of_order_is_decided_in_this_method": false}, "notes_on_the_results": {"notes": ["The basins leave out 2% of the cell, where the density is under 0.001 electrons per bohr³.", "The remaining notes are on the crystal's structure and ground state.", "The magnetic order is undecided, since the lowest states are too close to rank with confidence.", "The ground state's Fermi level lies about 0.1 eV above a gap of about 0.9 eV, with 1 electron between them for every 12 atoms, and about 0.2 eV below a gap of about 0.7 eV, with 1 hole between them for every 12 atoms.", "The crystal comes out as a metal with its U, which suits insulators: a U favours moments, and an order of charges or orbitals that would open a gap can be missed."]}, "run_times": {"this_property": ["Our DFT code, r²SCAN+U single point with Bader charges (12 atoms, 224 k-points, spin-polarised): 3.0 min on 16 vCPUs (Intel Xeon)."]}}